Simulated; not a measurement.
{"formula": "La7Ru2Ge2", "space_group": "Imm2", "property": "orbital make-up of the electronic states", "method": {"name": "r²SCAN, with Löwdin's projections of the states", "program": "our DFT code", "known_error": "In our tests on 61 crystals, our DFT code and VASP agreed within 0.05 eV on a centre and 1 point on a share nine times in ten, but another choice of orbitals often changes a share by 10 to 60% of itself, and typically moves a centre by 0.1 eV, or by 0.3 for an early metal's d and 0.7 for a metal's p."}, "notes": ["Our DFT code projects the states on free atoms' orbitals, made orthogonal by Löwdin's method, and our own script averages over energy, so counts and shares are approximate.", "A shell's centre is the mean energy of the middle 80% of its filled states, over all its element's atoms, and its marks are the means around their 10% and 90% points. Its count includes its share of the bonds, so a formally empty shell has one too.", "Energies are from the Fermi level, and states are counted down to −12 eV, or −17 for La 5d, Ge 4s and Ge 4p. A shell may have gaps between its marks, so its centre is a mean and needn't be a level. Weight in a distant band can pull a mark far out, and the centre too.", "Densities of states are of both spins, and are converged to about 5%, except beside narrow peaks and in dips. Those at the Fermi level are averaged over about 0.1 eV, so beside a steep edge they take in its tail.", "The rest of the states lies in shells that aren't named, such as most elements' outer s, or in no orbital, as between the atoms. Most metals' empty p shells aren't projected on, so their neighbours' counts and shares take in part of that weight.", "The d shell of La is wide enough to take in part of the neighbours' states, so its weight in the filled states and at the Fermi level can be too high.", "The f shell of La is empty in the free atom, so its count is mixed in from other states, and its weight in the filled states and at the Fermi level depends much on the projection."], "values": {"filled_shells": {"La 5d": {"electrons_per_atom": 2.1, "centre_eV": -1.82, "lower_mark_eV": -4.0, "upper_mark_eV": -0.3}, "La 4f": {"electrons_per_atom": 0.2, "centre_eV": -1.53, "lower_mark_eV": -2.6, "upper_mark_eV": -0.2}, "Ru 4d": {"electrons_per_atom": 7.4, "centre_eV": -2.04, "lower_mark_eV": -2.7, "upper_mark_eV": -1.3}, "Ge 4s": {"electrons_per_atom": 1.4, "centre_eV": -7.96, "lower_mark_eV": -8.2, "upper_mark_eV": -7.6}, "Ge 4p": {"electrons_per_atom": 3.0, "centre_eV": -1.81, "lower_mark_eV": -2.8, "upper_mark_eV": -1.0}}, "states_at_the_fermi_level_per_eV_per_atom": 0.86, "mean_states_per_eV_per_atom_in_ranges_from_the_fermi_level": {"−1.5 to 0 eV": 0.75, "−0.3 to 0 eV": 0.68, "0 to 0.3 eV": 1.04, "0 to 1.5 eV": 1.16}, "shares_at_the_fermi_level_percent": {"La 5d": 69, "La 4f": 7, "Ru 4d": 7, "Ge 4p": 5, "the rest": 12}, "states_at_the_fermi_level_per_eV_per_atom_of_its_element": {"La 5d": 0.93, "La 4f": 0.099, "Ru 4d": 0.31, "Ge 4s": 0.01, "Ge 4p": 0.22}}, "structure": {"cell": {"a": 4.447, "b": 14.524, "c": 9.721}, "sites": [["La", "2a", 0, 0, 0], ["La", "4d", 0, 0.105, 0.4072], ["La", "4d", 0, 0.3201, 0.6499], ["La", "4d", 0, 0.3759, 0.2268], ["Ru", "2a", 0, 0, 0.6689], ["Ru", "2b", 0, 0.5, 0.6945], ["Ge", "4d", 0, 0.2325, 0.947]], "relaxed_in": "r²SCAN", "starting_structure": "a calculated one from the Alexandria database"}, "ground_state": {"method": "r²SCAN", "program": "our DFT code", "energy_above_hull_meV_per_atom": 97, "magnetic_order": "none"}, "notes_on_the_results": {"notes": ["Within 1.5 eV of the Fermi level the density of states, per eV and atom and averaged over about 0.1 eV, is highest (1.79) at the upper end of that range. Within 1.5 eV of the Fermi level it is lowest (0.17) at −0.90 eV."]}, "run_times": {"this_property": ["Our DFT code, r²SCAN single point with density of states (11 atoms, 9×9×9 k-mesh, 16×16×16 k-mesh for the density of states): 2.8 min on 16 vCPUs (AMD EPYC)."]}}